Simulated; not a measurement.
{"formula": "BaBeUN3", "space_group": "P2_1/m", "property": "effective masses", "method": {"name": "r²SCAN without spin–orbit coupling or phonons, as the bare bands' conductivity masses, averaged over each edge's carriers at 300 K", "program": "The DFT code and BoltzTraP2 26.3.1", "known_error": "We have no test on magnets or on bands as narrow as its holes', whose masses depend strongly on the functional, and whose real carriers often hop as small polarons."}, "notes": ["A carrier's mass is the harmonic mean over directions.", "The distance to the next band is the least at one k-point, among the states within 0.1 eV of the edge.", "The masses are averaged over magnetic domains.", "The moments are held in their order, which a real crystal may have lost at 300 K. Another order, even of nearly the same energy, can halve or double a heavy mass.", "Values are capped at 50 mₑ. A heavier mass is only rough, and the interpolation's noise can make it far too light.", "In reality an actinide's 5f bands are much changed by spin–orbit coupling and by correlation, which are left out, so the figures for any edge that is made of them are only a rough guide.", "The remaining notes are on the crystal's structure and ground state.", "A partly filled 5f shell has several states in r²SCAN, and a calculation can end in one that is up to 0.1 eV per atom above the lowest, with another gap and another ranking of the magnetic orders. In our tests against measurement, r²SCAN bound U₂N₃ too strongly, by 0.12 to 0.15 eV per atom, though it had UN's formation energy right.", "The ground state's moments on uranium are the spins alone, without the orbital moments that spin–orbit coupling brings. The real moments on uranium, and their order, may be quite different, or they may vanish.", "r²SCAN puts the filled 5f levels of uranium too high and the empty ones too low, so the real gap may be much wider than r²SCAN's.", "With spin–orbit coupling a gap in r²SCAN is usually too narrow, so it needn't be nearer the real one than the gap without.", "r²SCAN can choose the wrong magnetic order, or give one to a crystal that really has none."], "caution": "Some of these results are doubtful; see the notes after them.", "structure": {"cell": {"a": 7.421, "b": 3.488, "c": 7.604, "beta": 107}, "sites": [["Ba", "2e", 0.2455, 0.25, 0.1996], ["Be", "2e", 0.6012, 0.25, 0.0664], ["U", "2e", 0.169, 0.25, 0.6745], ["N", "2e", 0.4659, 0.25, 0.8478], ["N", "2e", 0.8409, 0.25, 0.1371], ["N", "2e", 0.8551, 0.25, 0.5292]], "relaxed_in": "r²SCAN", "starting_structure": "a calculated one from the Alexandria database"}, "values": {"electron_mass_mₑ": 0.81, "electron_masses_by_direction_mₑ": {"along b": 0.64, "at 5° from the normal to the bc plane": 0.85, "at 5° from c": 1.0}, "electron_density_of_states_mass_mₑ": 1.2, "effective_density_of_conduction_states_at_300_K_per_cm3": 3.4e+19, "distance_to_the_next_conduction_band_of_its_spin_eV": 0.02, "hole_mass_mₑ": 40, "hole_masses_by_direction_mₑ": {"at 3° from the normal to the ab plane": 23, "at 3° from a": 36, "along b": "over 50"}, "hole_density_of_states_mass_mₑ": 17, "effective_density_of_valence_states_at_300_K_per_cm3": 1.7e+21, "distance_to_the_next_valence_band_of_its_spin_eV": 0.07}, "ground_state": {"method": "r²SCAN", "program": "dft", "energy_above_hull_meV_per_atom": 14, "magnetic_order": "antiferromagnetic"}, "notes_on_the_results": {"notes": ["Holes: 22.6 mₑ at 3° from the normal to the ab plane, 36.5 at 3° from a and 250 along b, with a harmonic mean of 39.6. Their density-of-states mass, with all bands and valleys, is 16.9 mₑ. At the edge's own wavevector, the next band of its spin lies 0.19 eV lower. Among the states within 0.1 eV of the edge, that vertical distance falls to about 0.07 eV.", "The gap of these bands, 0.77 eV, is well under HSE06's, 2.33, so their edges may be other states than the real ones, or have other shapes.", "The magnetic cell is twice as large as the crystal's primitive cell. That folds the bands, so the next band can be the same one, brought from another wavevector."]}, "run_times": {"this_property": ["r²SCAN single point with band energies, 6 runs (24 atoms, 120 k-points, spin-polarised): from 37 s (bands at 2 k-points) to 1.9 min (bands at 286 k-points) on 16 vCPUs (Intel Xeon), summing to 8.0 min.", "BoltzTraP2, band interpolation and Boltzmann transport (24 atoms, 14 bands, 588 irreducible k-points): 7 s on 4 vCPUs (AMD EPYC).", "Together these used 2.1 vCPU-hours."]}}